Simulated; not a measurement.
{"material": "amorphous SiO₂/largely crystalline HfO₂ with an oxide layer of 75% Ge and 25% Ce", "family": "dipole layers between amorphous silica and largely crystalline hafnia", "design": {"dopant": "Ge", "codopant": "Ce", "share": 25}, "added_cations_1e14_per_cm2": {"Ce": 1.81, "Ge": 5.44}, "method": "Learned potentials made this structure. NEP89 quenched the two films, and PET-MAD relaxed them, and then, with every mass set to 25 u, melted the middle of the stack at 5000 K, held it at 3200 K for 4.5 ps, cooled it to 1400 K in 9 ps and then to 100 K, and relaxed it. r²SCAN at 500 eV (PAW, Γ point, dipole correction) then relaxed it for up to 12 steps, towards 0.12 eV/Å. Atoms tagged 0 stayed where the potentials put them, and those tagged 2 moved as one body. The undoped stacks' and crystalline oxides' values were calculated beforehand in the DFT code, with the same PAW files. A threshold shift is the vacuum step of a blank, which is the same stack with a layer of HfO₂, less this stack's.", "check_against_measurements": "This method missed its check: for six elements, differences between mean shifts were 0.32 V off, where 0.25 was allowed and predicting no change gives 0.44. That supports a large change's direction, and not its size. The other quantities are unchecked. No measured shift was compared for Ce. No measured shift was compared for Ge.", "limits": "There is no silicon channel, gate metal or fixed charge, and the layer was put at the interface by hand. The potentials have no explicit long-range electrostatics. PET-MAD's energies favour large dipoles more than r²SCAN's do, so it probably exaggerates differences between layers. The slab's free faces can set its gap. The melt's height is fixed by an assumed volume for each oxide, which the added thickness mostly repeats.", "note": "This is one small glass. Its step scatters from glass to glass by 0.6 to 1.2 V, depending on the layer, so only the mean of many is a prediction. A state's shares are as the DFT code divides it among the atoms, and another division would give other shares.", "zero_of_the_shifts": "The blank only adds HfO₂ to HfO₂, which should shift nothing, yet its vacuum step lies 0.26 ± 0.05 V from that of the stack with no layer, for an unknown cause. So the zero of these shifts is unsure by about that much, and those from the blank were mostly more negative than the measured ones.", "threshold_shift_of_all_cells_V": {"mean": -0.281, "standard_error": 0.07, "cells": 121, "mean_from_the_stack_with_no_layer": -0.006}, "r2SCAN": {"vacuum_step_hafnia_less_silica_eV": -1.518, "slab_gap_eV": 2.269, "highest_filled_state_shares": {"Si": 0.01, "O": 0.92, "Hf": 0.02, "Ce": 0.04, "Ge": 0.01}, "lowest_empty_state_shares": {"Si": 0.0, "O": 0.04, "Hf": 0.0, "Ce": 0.95, "Ge": 0.0}, "threshold_shift_V": -0.025, "largest_force_left_eV_per_angstrom": 0.096, "dopants": {"Ce": {"effective_coordination_number": 3.38, "oxygen_bond_angstrom": 2.02, "share_of_its_oxygens_on_Si": 0.29, "share_of_its_oxygens_on_Hf": 0.29}, "Ge": {"effective_coordination_number": 4.07, "oxygen_bond_angstrom": 1.769, "share_of_its_oxygens_on_Si": 0.14, "share_of_its_oxygens_on_Hf": 0.68}}, "Si_O_Si_bridges": 46, "oxygens_on_one_Si": 4, "O_O_bonds": 0}, "structure_from_the_learned_potentials": {"cell_angstrom": [10.5, 10.5, 29.0], "elements": "Si O Si Si Si O O O O Si O O Si O O O O O Si O O Si O O Si Si O Si O Si O O O O Si O O Si O Si O O O Si Si O Si Si Si O Si O O O Si O O O O O O O O Si O O O O O Si O O Hf O Hf O O O O O O Hf O O O Hf Hf O Hf O O Hf Hf Hf O O Hf O Hf O O Hf Hf Hf O Hf O O O Hf O O Hf Hf Hf O O O O O O Hf O O Hf O O O O O O O O O O Hf O O Hf Hf O O O O O O O O Ce Ge O O O Ce Ge Ge O Ge O O Ge Ge O O O O O O", "tags": "000010011100010000011100110110011101101110000110110000111001101111001000221212122212212122222111211121122122221122122121122111222221111112111111111111111111111111111111", "positions_angstrom": [[8.664, 9.329, 6.301], [10.185, 8.838, 6.24], [7.684, 6.596, 6.154], [7.259, 2.282, 8.58], [4.603, 8.904, 11.882], [2.057, 10.131, 6.222], [5.978, 1.662, 7.787], [3.002, 5.348, 11.201], [4.85, 7.3, 11.852], [2.792, 2.382, 9.182], [9.453, 3.037, 5.308], [3.985, 9.291, 7.698], [4.941, 5.082, 6.328], [10.176, 0.002, 9.545], [10.035, 4.465, 7.557], [1.264, 8.725, 8.286], [8.048, 9.364, 7.822], [1.68, 3.224, 8.354], [7.469, 8.053, 8.621], [0.57, 9.354, 13.145], [3.67, 7.225, 9.528], [10.272, 0.286, 13.163], [6.226, 5.941, 5.811], [8.746, 0.332, 5.691], [5.32, 4.307, 9.19], [4.214, 6.298, 10.759], [8.416, 2.32, 7.465], [9.297, 1.04, 10.465], [4.199, 3.158, 9.355], [5.539, 1.998, 6.241], [4.389, 0.881, 5.97], [8.47, 8.445, 12.654], [10.11, 7.991, 10.401], [7.857, 1.375, 9.802], [3.386, 0.126, 7.012], [2.226, 2.158, 10.696], [0.65, 5.204, 9.973], [2.026, 5.938, 6.175], [8.04, 2.103, 16.19], [1.573, 8.511, 12.208], [6.82, 3.721, 9.1], [6.88, 1.986, 5.318], [7.811, 8.13, 5.553], [4.512, 8.522, 8.999], [0.859, 4.606, 8.471], [8.417, 3.957, 13.989], [0.952, 2.569, 11.64], [1.22, 8.806, 6.665], [1.404, 5.44, 11.409], [5.415, 5.287, 10.448], [9.922, 4.499, 5.928], [8.8, 5.603, 5.532], [1.813, 5.718, 7.776], [5.887, 7.891, 8.48], [8.825, 7.584, 11.355], [1.013, 4.088, 12.237], [5.659, 9.656, 12.764], [4.932, 5.23, 7.931], [3.539, 5.602, 5.709], [1.723, 9.246, 10.773], [0.818, 1.509, 12.873], [0.9, 5.006, 5.412], [4.559, 9.467, 10.353], [0.527, 9.121, 9.673], [7.686, 7.838, 10.207], [8.475, 8.444, 16.169], [4.967, 3.49, 6.017], [1.839, 7.519, 5.922], [9.172, 0.397, 11.958], [8.409, 1.913, 5.894], [7.998, 6.759, 7.769], [3.024, 1.074, 8.255], [6.338, 5.382, 22.166], [7.45, 3.632, 21.876], [4.698, 0.025, 19.516], [10.171, 0.129, 21.678], [9.916, 6.276, 14.896], [7.78, 1.883, 23.69], [6.042, 3.454, 18.129], [4.972, 1.879, 23.642], [10.17, 3.625, 21.674], [3.674, 0.129, 23.265], [3.088, 4.819, 14.762], [2.202, 0.128, 21.873], [7.452, 0.134, 21.877], [10.199, 0.12, 19.492], [1.086, 1.879, 22.155], [6.032, 5.356, 19.958], [1.088, 8.879, 22.158], [2.53, 8.88, 23.688], [2.529, 1.882, 23.681], [8.926, 3.629, 23.263], [1.088, 5.378, 22.156], [9.977, 3.685, 19.609], [8.728, 8.869, 19.197], [8.775, 5.436, 19.923], [6.339, 8.883, 22.164], [6.075, 1.884, 20.093], [9.873, 7.185, 19.507], [8.602, 3.633, 18.16], [4.922, 0.132, 21.682], [4.701, 7.141, 19.588], [2.227, 8.823, 17.916], [8.925, 0.131, 23.265], [7.782, 5.38, 23.692], [2.026, 2.13, 17.889], [10.224, 1.88, 23.635], [4.972, 5.38, 23.641], [2.2, 7.129, 21.874], [6.336, 1.882, 22.166], [8.995, 0.407, 17.678], [6.906, 4.883, 16.233], [3.674, 7.128, 23.266], [3.672, 3.629, 23.265], [7.482, 1.938, 18.504], [10.169, 7.128, 21.674], [4.972, 8.879, 23.638], [6.017, 8.888, 19.948], [2.529, 5.379, 23.687], [6.178, 7.17, 18.045], [9.542, 0.376, 14.615], [8.928, 7.129, 23.266], [7.782, 8.885, 23.692], [0.858, 5.647, 19.976], [4.687, 3.523, 19.63], [3.905, 10.471, 14.728], [4.921, 7.13, 21.682], [10.224, 5.377, 23.631], [4.921, 3.629, 21.683], [2.201, 3.631, 21.87], [10.224, 8.874, 23.634], [5.779, 2.61, 15.117], [1.264, 0.122, 18.149], [3.539, 5.308, 20.152], [3.569, 1.789, 19.371], [7.204, 8.952, 17.786], [3.481, 2.142, 16.497], [7.45, 7.133, 21.882], [4.928, 0.761, 16.129], [7.307, 5.247, 18.317], [8.859, 1.79, 19.895], [3.891, 10.115, 17.547], [0.827, 1.928, 19.921], [0.73, 8.811, 19.974], [2.992, 6.799, 18.191], [6.247, 0.326, 18.123], [0.429, 7.649, 17.587], [10.143, 2.414, 10.666], [4.374, 4.368, 15.932], [7.336, 3.465, 15.297], [2.22, 8.549, 15.878], [4.821, 7.676, 14.828], [6.397, 9.769, 15.974], [6.879, 8.522, 14.188], [3.526, 8.778, 14.789], [8.671, 5.71, 13.694], [8.881, 6.398, 17.721], [9.587, 1.195, 16.168], [1.269, 6.91, 12.166], [3.492, 8.839, 19.64], [9.683, 7.198, 16.371], [2.277, 5.278, 18.87], [1.046, 3.976, 18.279], [0.514, 2.058, 16.489], [3.104, 8.822, 12.824], [3.41, 4.094, 18.031], [7.148, 6.431, 14.034], [9.083, 6.054, 11.987]]}, "structure_after_r2SCAN": {"cell_angstrom": [10.5, 10.5, 29.0], "elements": "Si O Si Si Si O O O O Si O O Si O O O O O Si O O Si O O Si Si O Si O Si O O O O Si O O Si O Si O O O Si Si O Si Si Si O Si O O O Si O O O O O O O O Si O O O O O Si O O Hf O Hf O O O O O O Hf O O O Hf Hf O Hf O O Hf Hf Hf O O Hf O Hf O O Hf Hf Hf O Hf O O O Hf O O Hf Hf Hf O O O O O O Hf O O Hf O O O O O O O O O O Hf O O Hf Hf O O O O O O O O Ce Ge O O O Ce Ge Ge O Ge O O Ge Ge O O O O O O", "tags": "000010011100010000011100110110011101101110000110110000111001101111001000221212122212212122222111211121122122221122122121122111222221111112111111111111111111111111111111", "positions_angstrom": [[8.664, 9.329, 6.301], [10.185, 8.838, 6.24], [7.684, 6.596, 6.154], [7.259, 2.282, 8.58], [4.636, 8.956, 11.829], [2.057, 10.131, 6.222], [5.978, 1.662, 7.787], [3.008, 5.365, 11.184], [4.842, 7.348, 11.821], [2.804, 2.392, 9.172], [9.453, 3.037, 5.308], [3.985, 9.291, 7.698], [4.941, 5.082, 6.328], [10.222, 0.109, 9.459], [10.035, 4.465, 7.557], [1.264, 8.725, 8.286], [8.048, 9.364, 7.822], [1.68, 3.224, 8.354], [7.469, 8.053, 8.621], [0.622, 9.424, 13.137], [3.658, 7.238, 9.52], [10.325, 0.352, 13.104], [6.226, 5.941, 5.811], [8.746, 0.332, 5.691], [5.326, 4.316, 9.19], [4.216, 6.317, 10.75], [8.416, 2.32, 7.465], [9.339, 1.109, 10.415], [4.214, 3.159, 9.344], [5.539, 1.998, 6.241], [4.389, 0.881, 5.97], [8.557, 8.522, 12.61], [10.104, 8.092, 10.312], [7.869, 1.396, 9.803], [3.386, 0.126, 7.012], [2.243, 2.202, 10.689], [0.656, 5.232, 9.958], [2.026, 5.938, 6.175], [8.044, 2.36, 15.996], [1.607, 8.597, 12.168], [6.823, 3.725, 9.094], [6.88, 1.986, 5.318], [7.811, 8.13, 5.553], [4.512, 8.522, 8.999], [0.859, 4.606, 8.471], [8.547, 4.147, 13.865], [0.97, 2.645, 11.613], [1.22, 8.806, 6.665], [1.413, 5.498, 11.384], [5.417, 5.306, 10.443], [9.922, 4.499, 5.928], [8.8, 5.603, 5.532], [1.813, 5.718, 7.776], [5.887, 7.891, 8.48], [8.861, 7.678, 11.292], [1.018, 4.155, 12.226], [5.712, 9.722, 12.667], [4.932, 5.23, 7.931], [3.539, 5.602, 5.709], [1.715, 9.36, 10.748], [0.857, 1.582, 12.839], [0.9, 5.006, 5.412], [4.561, 9.506, 10.306], [0.539, 9.215, 9.633], [7.67, 7.889, 10.206], [8.488, 8.698, 16.01], [4.967, 3.49, 6.017], [1.839, 7.519, 5.922], [9.244, 0.433, 11.889], [8.409, 1.913, 5.894], [7.998, 6.759, 7.769], [3.024, 1.074, 8.255], [6.421, 5.758, 21.894], [7.533, 4.008, 21.603], [4.745, 0.429, 19.263], [10.254, 0.506, 21.406], [9.956, 6.57, 14.696], [7.863, 2.259, 23.417], [6.151, 3.812, 17.91], [5.054, 2.256, 23.369], [10.253, 4.001, 21.401], [3.757, 0.505, 22.992], [3.091, 5.24, 14.408], [2.284, 0.505, 21.6], [7.534, 0.51, 21.604], [10.255, 0.479, 19.25], [1.169, 2.255, 21.882], [6.095, 5.735, 19.698], [1.171, 9.255, 21.885], [2.612, 9.256, 23.415], [2.612, 2.258, 23.408], [9.009, 4.005, 22.99], [1.171, 5.754, 21.884], [10.069, 4.048, 19.334], [8.794, 9.188, 18.999], [8.836, 5.774, 19.701], [6.422, 9.26, 21.892], [6.128, 2.239, 19.84], [9.942, 7.521, 19.259], [8.695, 3.967, 17.904], [5.005, 0.508, 21.409], [4.77, 7.498, 19.319], [2.269, 9.2, 17.742], [9.008, 0.508, 22.992], [7.865, 5.757, 23.419], [2.086, 2.456, 17.594], [10.306, 2.256, 23.362], [5.055, 5.757, 23.368], [2.283, 7.505, 21.601], [6.418, 2.259, 21.893], [9.018, 0.693, 17.483], [6.982, 5.185, 16.01], [3.757, 7.505, 22.993], [3.755, 4.005, 22.992], [7.546, 2.299, 18.28], [10.252, 7.504, 21.402], [5.055, 9.255, 23.365], [6.102, 9.284, 19.63], [2.612, 5.755, 23.414], [6.268, 7.505, 17.79], [9.575, 0.504, 14.535], [9.011, 7.506, 22.993], [7.865, 9.262, 23.419], [0.94, 5.996, 19.693], [4.758, 3.913, 19.353], [3.985, 10.735, 14.519], [5.004, 7.506, 21.409], [10.307, 5.754, 23.358], [5.004, 4.006, 21.41], [2.284, 4.007, 21.597], [10.307, 9.251, 23.361], [5.813, 2.93, 14.868], [1.293, 0.5, 17.896], [3.598, 5.666, 19.911], [3.625, 2.192, 19.091], [7.238, 9.339, 17.618], [3.529, 2.514, 16.212], [7.533, 7.509, 21.609], [4.988, 1.107, 15.892], [7.385, 5.591, 18.064], [8.936, 2.151, 19.66], [3.902, 10.52, 17.328], [0.901, 2.296, 19.658], [0.828, 9.179, 19.701], [3.053, 7.192, 17.972], [6.262, 0.738, 17.846], [0.479, 8.04, 17.359], [10.159, 2.494, 10.638], [4.38, 4.75, 15.546], [7.374, 3.74, 15.107], [2.266, 8.879, 15.718], [4.844, 7.878, 14.774], [6.405, 10.041, 15.78], [6.93, 8.643, 14.123], [3.6, 9.045, 14.667], [8.718, 5.896, 13.557], [9.045, 6.632, 17.492], [9.607, 1.479, 15.98], [1.306, 7.001, 12.087], [3.58, 9.217, 19.422], [9.762, 7.514, 16.158], [2.373, 5.637, 18.592], [1.177, 4.318, 18.008], [0.505, 2.402, 16.258], [3.146, 8.935, 12.755], [3.574, 4.548, 17.72], [7.136, 6.538, 13.798], [9.158, 6.147, 11.86]]}, "run_times": ["melt and quench of 2 cells with the learned potential PET-MAD, 64 runs (168 atoms): 2,099 to 6,248 s each on 4 vCPUs (AMD EPYC, Intel Xeon).", "r²SCAN relaxation, 127 runs (168 atoms): 336 to 10,335 s each on 16 vCPUs (AMD EPYC, Intel Xeon).", "HSE06 single point, 4 runs (168 atoms): 605 to 1,280 s each on 16 vCPUs (AMD EPYC, Intel Xeon)."]}